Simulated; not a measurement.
{"formula": "CdGa4P4S", "space_group": "R3m", "property": "a calculation that gave no result", "of": {"calculation": "a switching path"}, "method": {"name": "a switching path, for the crystal as relaxed in r²SCAN", "program": "The DFT code for the ground state"}, "notes": ["The remaining notes are on the crystal's structure and ground state.", "The gap in r²SCAN is typically 20 to 30% too narrow, by our tests."], "structure": {"cell": {"a": 3.885, "c": 48.454}, "sites": [["Cd", "3a", 0, 0, 0], ["Ga", "3a", 0, 0, 0.1969], ["Ga", "3a", 0, 0, 0.4007], ["Ga", "3a", 0, 0, 0.5947], ["Ga", "3a", 0, 0, 0.7988], ["P", "3a", 0, 0, 0.0516], ["P", "3a", 0, 0, 0.2459], ["P", "3a", 0, 0, 0.4497], ["P", "3a", 0, 0, 0.8478], ["S", "3a", 0, 0, 0.6421]], "relaxed_in": "r²SCAN", "starting_structure": "a calculated one, made by putting other elements into a structure from the Materials Project or the Crystallography Open Database and relaxing it with the learned potential PET-OMat"}, "ground_state": {"method": "r²SCAN", "program": "dft", "energy_above_hull_meV_per_atom": 21, "magnetic_order": "none"}, "notes_on_the_results": {"notes": ["The polarisation would be the change from a reference, a non-polar structure halfway to the reversed crystal, and each one that DFT was given couldn't be relaxed, or changed too far as it relaxed. The search found only far references, which take a large shear, or a shift of over 1.2 Å for some atom or 0.56 Å as a root mean square. A real crystal may well not switch by so long a route."]}, "run_times": {"this_calculation": ["r²SCAN relaxation (10 atoms, 48 k-points, 19 steps): 55 s on 4 vCPUs (Intel Xeon).", "r²SCAN relaxation (10 atoms, 192 k-points, 7 steps): 22 s on 16 vCPUs (Intel Xeon).", "r²SCAN single point (10 atoms, 512 k-points): 21 s on 16 vCPUs (Intel Xeon).", "Together these used 15 vCPU-minutes."]}}